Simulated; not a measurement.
{"formula": "AgAlS2", "space_group": "I-42d", "property": "the gap in a hybrid whose share of exact exchange follows the crystal's screening", "method": {"name": "a dielectric-dependent hybrid, starting from the crystal as relaxed in r²SCAN", "program": "dft", "run_in": "DD-r²SCANH with spin–orbit coupling", "in_general": "DD-r²SCANH is r²SCAN with a share 1/ε∞ of exact exchange at every range. Elements beyond Ni bring spin–orbit coupling, except beside some lanthanides. Zero-point motion, narrowing wide gaps by up to 1 eV, is omitted. Allowing for both, over 39 solids (Riemelmoser et al., 2026, Nat. Commun. 17, 8323) its mean error was 0.1 eV for gaps under 4.5 eV and 0.4 above. HSE06 rivals it only below 2 eV. The DFT code gives the permittivity and the levels, and our own scripts find the band edges among them.", "caveats": ["This hybrid has no fitted number, but its authors chose r²SCAN as its base by agreement with measured band gaps, and this crystal may have been among those compared."]}, "notes": ["The DFT code calculated the crystal as relaxed in r²SCAN, with no atom moved, in the dielectric-dependent hybrid DD-r²SCANH, which here is r²SCAN with 19.0% exact exchange at every range."], "values": {"band_gap_by_DD-r²SCANH_in_eV": 3.76, "excess_of_the_least_direct_gap_over_the_band_gap_by_DD-r²SCANH_in_eV": 0.01, "electronic_permittivity_by_r²SCAN": 5.26}, "structure": {"cell": {"a": 5.732, "c": 10.34}, "sites": [["Ag", "4a", 0, 0, 0], ["Al", "4b", 0, 0, 0.5], ["S", "8d", 0.2953, 0.25, 0.125]], "relaxed_in": "r²SCAN", "starting_structure": "a measured one from the Crystallography Open Database"}, "notes_on_the_results": {"notes": ["That share is the inverse of the electronic permittivity, which by perturbation theory in r²SCAN is 5.26, the mean of the principal values 5.03, 5.37 and 5.37.", "Band gap in DD-r²SCANH, with spin–orbit coupling: 3.76 eV, indirect, from a point near k = (0.57, 0, 0) to Γ. The least direct gap is 3.78 eV, at Γ. Without the coupling the band gap is 3.77 eV. Here k is in the reciprocal axes of the conventional cell."]}, "run_times": {"this_calculation": ["r²SCAN DFPT permittivity and Born charges with their ground state (8 atoms, 5×5×5 k-mesh, 5×5×5 k-mesh for the density and further k-points of its own for the field's response): 23 s on 16 vCPUs (Intel Xeon).", "r²SCAN-based global hybrid single point with band energies (8 atoms, 75 k-points, bands at 5 k-points): 58 s on 16 vCPUs (Intel Xeon).", "r²SCAN+SOC single point with band energies (8 atoms, 32 k-points, with a search for the band edges over many further k-points): 10 s on 16 vCPUs (Intel Xeon).", "r²SCAN-based global hybrid+SOC single point with band energies (8 atoms, 75 k-points, bands at 1 k-point): 2.4 min on 16 vCPUs (Intel Xeon).", "Together these used 62 vCPU-minutes."]}}